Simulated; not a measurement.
{"formula": "WCrB2", "space_group": "Amm2", "property": "electric field gradients and quadrupole couplings", "method": {"name": "r²SCAN", "program": "dft", "known_error": "In our tests on 74 crystals, none a known magnet or with a U, 83 quadrupole couplings lay typically 10% from the measured ones, but small ones can be far off, and in four salts with nearly degenerate d orbitals Fe's Mössbauer splittings were mostly 1.6 to 3 times too large."}, "notes": ["The gradients are for atoms at rest. Vzz is the tensor's principal value of largest size. A coupling is the size of eQVzz/h, for the isotope's tabulated quadrupole moment Q (Stone, IAEA, INDC(NDS)-0833, 2021). A site's number counts its element's sites in the structure's order.", "Spin–orbit coupling is left out, which can move the gradients at and beside W. In our tests it moved some heavy elements' by next to nothing, and Bi's in Bi₂Se₃ by over half.", "We haven't compared a gradient at W with measurement, so the known error doesn't cover it.", "The gradients are those of the magnetic state, whose order, uneven filling of the orbitals or slight distortion can give a site a gradient or an asymmetry that the structure's symmetry forbids. Where it makes a site's atoms differ, the largest is given. An NQR line leaves out the hyperfine field of that order, which would split it.", "The remaining notes are on the crystal's structure and ground state.", "r²SCAN puts the magnetic metals Cr, Fe and Co too low in energy beside many of their compounds, so one that has been made can seem unstable, most of all where that element is among its competing phases.", "r²SCAN can give a metal moments that are too large, or that the real one lacks, and can choose the wrong order."], "caution": "Some of these results are doubtful; see the notes after them.", "values": {"sites": {"W": {"Vzz_1e21_V_per_m2": 10.8, "asymmetry": 0.57}, "Cr": {"Vzz_1e21_V_per_m2": 0.97, "asymmetry": 0.96, "isotope": "53Cr", "quadrupole_coupling_size_MHz": 3.53, "highest_NQR_line_MHz": 2.01}, "B1": {"Vzz_1e21_V_per_m2": 0.14, "asymmetry": 0.4, "Vzz_axis": "along a", "isotope": "11B", "quadrupole_coupling_size_MHz": 0.141, "highest_NQR_line_MHz": 0.073}, "B2": {"Vzz_1e21_V_per_m2": 0.25, "asymmetry": 0.95, "Vzz_axis": "along c", "isotope": "11B", "quadrupole_coupling_size_MHz": 0.25, "highest_NQR_line_MHz": 0.143}}}, "structure": {"cell": {"a": 2.997, "b": 3.134, "c": 8.119}, "sites": [["W", "2a", 0, 0, 0], ["Cr", "2b", 0.5, 0, 0.2907], ["B", "2a", 0, 0, 0.7146], ["B", "2b", 0.5, 0, 0.5891]], "relaxed_in": "r²SCAN", "starting_structure": "a calculated one from the Materials Project"}, "ground_state": {"method": "r²SCAN", "program": "dft", "energy_above_hull_meV_per_atom": 2, "magnetic_order": "antiferromagnetic"}, "notes_on_the_results": {"notes": ["By Löwdin's projections, B1's p orbital along the axis of Vzz holds 0.83 electrons, and the two across it 0.92 each on average; B2's p orbital along the axis of Vzz holds 0.91 electrons, and the two across it 0.90 each on average. These counts move charge from anions to cations, so they compare only between sites with like neighbours, and to about 0.03 electron. In our tests an imbalance of under 0.2 electron followed the gradient poorly.", "At W and Cr, a coarser mesh of k-points may change the gradient by up to a quarter, or by 0.04 × 10²¹ V/m² where it is small.", "Where the asymmetry is near 1, Vzz's sign and axis say little."]}, "run_times": {"this_property": ["r²SCAN single point with electric field gradients, 2 runs (8 atoms, spin-polarised): 41 s (2,400 k-points) and 77 s (5,082 k-points) on 16 vCPUs (AMD EPYC).", "r²SCAN single point (8 atoms, 3,072 k-points, spin-polarised): 79 s on 16 vCPUs (AMD EPYC).", "Together these used 53 vCPU-minutes."]}}